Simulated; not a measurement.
{"formula": "TiRh4In3", "space_group": "I4/mmm", "property": "relaxed structure and formation energy", "method": {"name": "r²SCAN", "program": "dft", "known_error": "On alloys and other crystals with few anions or none in our tests, it missed measured formation enthalpies by 0.05 eV per atom and volumes by 1.5% on average. Its competing phases and elements may have used any of our builds. Put on one zero, their energies agreed within 0.13 meV per atom in nine of ten, but about one magnetic run in fifty ended in another state."}, "notes": ["A learned potential took the relaxation's first steps, and DFT finished it. No distortion of lower symmetry was looked for, except any that an order of spins or orbitals brings, so the crystal may be unstable against one.", "The hull is built from a list of measured and predicted phases of these elements, in the same method. Most of those were relaxed by a learned potential and then loosely by DFT, which in a few left the potential's cell as it was.", "In our tests the cohesive energies of 22 transition metals missed by 0.4 eV per atom on average, and a compound carries its elements' errors in proportion.", "The states at the Fermi level are averaged over about 0.1 eV.", "A label such as In1 counts that element's sites, in the structure's order.", "The formation energy is relative to ω-Ti (lower in r²SCAN than its usual form), fcc Rh and tetragonal In.", "Our list of phases has no other structure of this formula, so none was compared."], "values": {"formation_energy_eV_per_atom": -0.643, "energy_above_hull_meV_per_atom": 1, "cohesive_energy_eV_per_atom": 4.85, "band_gap_eV": 0.0, "states_at_fermi_level_per_eV_per_atom": 0.47, "unenhanced_sommerfeld_coefficient_mJ_per_K2_per_mol_of_atoms": 1.1, "density_g_per_cm3": 10.44, "volume_Å3_per_atom": 15.99, "magnetic_order": "none", "dimensions_of_bonding": 3, "is_polar": false, "nearest_neighbours_Å": {"Rh–In": 2.71, "Ti–Rh": 2.71}, "neighbours": {"Ti": "8 Rh at 2.71 Å and 4 In at 3.05 Å", "Rh": "2 Ti at 2.71 Å, 6 In (2 at 2.71 and 4 at 2.81 Å) and 4 Rh at 3.05 Å", "In1": "8 Rh at 2.71 Å and 4 Ti at 3.05 Å", "In2": "8 Rh at 2.81 Å and 4 In at 3.05 Å"}, "lowest_mixture_of_other_formulas": [{"formula": "TiRh6In5", "space_group": "Cmmm", "share_of_atoms": 0.75, "formation_energy_eV_per_atom": -0.602, "structure_is_from": "Alexandria"}, {"formula": "Rh2TiIn", "space_group": "I4/mmm", "share_of_atoms": 0.25, "formation_energy_eV_per_atom": -0.773, "structure_is_from": "OQMD"}], "energy_above_that_mixture_meV_per_atom": 1}, "structure": {"cell": {"a": 4.309, "c": 13.783}, "sites": [["Ti", "2a", 0, 0, 0], ["Rh", "8g", 0, 0.5, 0.1195], ["In", "2b", 0, 0, 0.5], ["In", "4e", 0, 0, 0.2498]], "relaxed_in": "r²SCAN", "before_relaxation": {"source": "a calculated one from the Alexandria database", "space_group": "I4/mmm", "cell": {"a": 4.329, "c": 14.022}, "sites": [["Ti", "2a", 0, 0, 0], ["Rh", "8g", 0, 0.5, 0.1193], ["In", "2b", 0, 0, 0.5], ["In", "4e", 0, 0, 0.2498]]}}, "notes_on_the_results": {"notes": ["The relaxed crystal is itself among the listed phases, one from Alexandria.", "No lower state came from starting with parallel or opposed spins."]}, "run_times": {"relaxation_and_ground_state": ["The learned potential PET-MAD, first guess at the structure, which DFT may not use (8 atoms): 13 s on 4 vCPUs (AMD EPYC).", "r²SCAN single point, 11 runs: from 4 s (8 atoms, 256 k-points, light settings) to 40 s (16 atoms, 144 k-points, spin-polarised, light settings) on 4 vCPUs (Intel Xeon), summing to 3.2 min.", "r²SCAN relaxation (8 atoms, 288 k-points, 6 steps): 22 s on 4 vCPUs (Intel Xeon Platinum 8488C).", "r²SCAN single point with band energies (8 atoms, 400 k-points, bands at 172 k-points): 33 s on 4 vCPUs (Intel Xeon Platinum 8488C).", "Together these used 17 vCPU-minutes."]}}